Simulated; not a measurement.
{"formula": "RuRh3In4", "space_group": "P4/mmm", "property": "orbital make-up of the electronic states", "method": {"name": "r²SCAN, with Löwdin's projections of the states", "program": "our DFT code", "known_error": "In our tests on 61 crystals, our DFT code and VASP agreed within 0.05 eV on a centre and 1 point on a share nine times in ten, but another choice of orbitals often changes a share by 10 to 60% of itself, and typically moves a centre by 0.1 eV, or by 0.3 for an early metal's d and 0.7 for a metal's p."}, "notes": ["Our DFT code projects the states on free atoms' orbitals, made orthogonal by Löwdin's method, and our own script averages over energy, so counts and shares are approximate.", "A shell's centre is the mean energy of the middle 80% of its filled states, over all its element's atoms, and its marks are the means around their 10% and 90% points. Its count includes its share of the bonds, so a formally empty shell has one too.", "Energies are from the Fermi level, and states are counted down to −12 eV, or −17 for In 5s and In 5p. A shell may have gaps between its marks, so its centre is a mean and needn't be a level. Weight in a distant band can pull a mark far out, and the centre too.", "Densities of states are of both spins, and are converged to about 5%, except beside narrow peaks and in dips. Those at the Fermi level are averaged over about 0.1 eV, so beside a steep edge they take in its tail.", "The rest of the states lies in shells that aren't named, such as most elements' outer s, or in no orbital, as between the atoms. Most metals' empty p shells aren't projected on, so their neighbours' counts and shares take in part of that weight.", "These states are calculated without spin–orbit coupling, which would split In 5p."], "structure": {"cell": {"a": 3.208, "c": 12.762}, "sites": [["Ru", "1a", 0, 0, 0], ["Rh", "1b", 0, 0, 0.5], ["Rh", "2g", 0, 0, 0.2515], ["In", "2h", 0.5, 0.5, 0.1227], ["In", "2h", 0.5, 0.5, 0.3741]], "relaxed_in": "r²SCAN", "starting_structure": "a calculated one from the Alexandria database"}, "values": {"filled_shells": {"Ru 4d": {"electrons_per_atom": 7.6, "centre_eV": -1.7, "lower_mark_eV": -4.1, "upper_mark_eV": -0.5}, "Rh 4d": {"electrons_per_atom": 8.5, "centre_eV": -2.46, "lower_mark_eV": -4.4, "upper_mark_eV": -1.2}, "In 5s": {"electrons_per_atom": 0.9, "centre_eV": -6.84, "lower_mark_eV": -9.1, "upper_mark_eV": -4.4}, "In 5p": {"electrons_per_atom": 2.0, "centre_eV": -4.05, "lower_mark_eV": -7.7, "upper_mark_eV": -1.4}}, "states_at_the_fermi_level_per_eV_per_atom": 0.27, "mean_states_per_eV_per_atom_in_ranges_from_the_fermi_level": {"−1.5 to 0 eV": 0.78, "−0.3 to 0 eV": 0.34, "0 to 0.3 eV": 0.33, "0 to 1.5 eV": 0.41}, "shares_at_the_fermi_level_percent": {"Rh 4d": 47, "Ru 4d": 26, "In 5p": 20, "In 5s": 1, "the rest": 6}, "states_at_the_fermi_level_per_eV_per_atom_of_its_element": {"Ru 4d": 0.55, "Rh 4d": 0.34, "In 5s": 0.008, "In 5p": 0.11}}, "ground_state": {"method": "r²SCAN", "program": "our DFT code", "energy_above_hull_meV_per_atom": 31, "magnetic_order": "none"}, "notes_on_the_results": {"notes": ["Within 1.5 eV of the Fermi level the density of states, per eV and atom and averaged over about 0.1 eV, is highest (1.77) at the lower end of that range. Within 1.5 eV of the Fermi level it is lowest (0.26) at +0.05 eV."]}, "run_times": {"this_property": ["Our DFT code, r²SCAN single point with density of states (8 atoms, 363 k-points, 2,400-point k-mesh for the density of states): 15 s on 16 vCPUs (AMD EPYC)."]}}